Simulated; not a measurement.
{"formula": "Pt6AuAl", "space_group": "P4/mmm", "property": "Mössbauer parameters", "of": {"nucleus": "197Au"}, "method": {"name": "r²SCAN", "program": "dft", "known_error": "Those of linear gold(I) were 11 to 38% too small, and those of square-planar gold(III) up to 1.9 mm/s off, most of all where the measured one is near zero."}, "notes": ["Spin–orbit coupling is left out, which can move the gradients at and beside Pt and Au. In our tests it moved some heavy elements' by next to nothing, and Bi's in Bi₂Se₃ by over half."], "structure": {"cell": {"a": 3.925, "c": 7.93}, "sites": [["Pt", "1a", 0, 0, 0], ["Pt", "1b", 0, 0, 0.5], ["Pt", "4i", 0, 0.5, 0.262], ["Au", "1c", 0.5, 0.5, 0], ["Al", "1d", 0.5, 0.5, 0.5]], "relaxed_in": "r²SCAN", "starting_structure": "a calculated one from the Alexandria database"}, "values": {"sites": {"Au": {"isomer_shift_mm_per_s": null, "quadrupole_splitting_mm_per_s": 0.31, "Vzz_1e21_V_per_m2": 2.88, "asymmetry": 0, "Vzz_axis": "along c"}}}, "ground_state": {"method": "r²SCAN", "program": "dft", "energy_above_hull_meV_per_atom": 44, "magnetic_order": "none"}, "notes_on_the_results": {"notes": ["The parameters are for atoms at rest. Velocities are for the γ ray of 77.3 keV. The splitting has the sign of eQVzz, for the ground level's tabulated quadrupole moment Q of +547 mb (Stone, IAEA, INDC(NDS)-0833, 2021).", "At Au the isomer shift comes out as +0.09 mm/s.", "By Löwdin's projections in the DFT code, Au's d orbitals hold 9.65 electrons, and dxy + dx²−y² − (dxz + dyz)/2 − dz² is −0.02, with z along the axis of Vzz. These counts move charge from anions to cations, so they compare only between sites with like neighbours, and to about 0.03 electron. A positive imbalance makes Vzz more positive, but uneven p orbitals, which aren't counted, often outweigh it.", "The isomer shift is against a source in Pt, from the density at the nucleus by a straight line that is fitted to the measured shifts of 12 sites. It misses those by nearly a fifth of their range, so the shift isn't given as a value."]}, "run_times": {"this_property": ["r²SCAN single point with electric field gradients (8 atoms, 3,150 k-points): 85 s on 4 vCPUs (Intel Xeon).", "r²SCAN single point with electric field gradients on a coarser k-mesh as a check (8 atoms, 1,536 k-points): 22 s on 4 vCPUs (Intel Xeon).", "r²SCAN single point (8 atoms, 810 k-points): 22 s on 4 vCPUs (AMD EPYC).", "Together these used 8.6 vCPU-minutes."]}}